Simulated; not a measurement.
{"title": "Selective deposition: MoCl₅ [molybdenum pentachloride] on a layer of the inhibitor BuCN [pentanenitrile] on bare Mo(110)", "layer": {"each_molecule_binds_by": "BuCN → C₅H₈N* + ½ H₂", "molecules_in_the_full_cell": 4, "molecules_per_nm2": 2.6, "note": "The layer is taken as given here, whether or not it would form and last at a process's temperature."}, "notation": "A star marks what is bound to the surface, and an inhibitor's group is written as its formula in square brackets.", "series": [{"series": "Selective deposition: MoCl₅ [molybdenum pentachloride] on a layer of BuCN [pentanenitrile] on each surface", "what_changes": "the surface"}, {"series": "Selective deposition: each precursor on a layer of BuCN [pentanenitrile] on bare Mo(110)", "what_changes": "the precursor"}, {"series": "Selective deposition: MoCl₅ [molybdenum pentachloride] on a layer of each inhibitor on bare Mo(110)", "what_changes": "the inhibitor"}], "method": {"slab": "The slab was cut from the bulk crystal, with 4 atomic layers. The lowest 2 are held at the bulk's places. Its pattern was then repeated in a wider cell. Learned potentials proposed the layer's packing. For this record DFT relaxed all but the 44 held atoms of the slab's 144 (Mo₈₈C₂₀H₃₂N₄), in a periodic cell of 12.96 by 13.34 Å at 117° (1.54 nm²) that is 25 Å high. Those atoms and that height are the full layer's.", "dft": "Plane-wave PAW DFT, with a cutoff of 510 eV (around which the plane waves fade out), a 2×2 mesh of k-points shifted from Γ by 0.5 and 0.5 of a step, Gaussian smearing of 0.2 eV and a dipole correction. Each gas is one molecule in a box, at the same cutoff. Structures were converged on r²SCAN+rVV10's own forces, to 0.05 eV/Å, or at worst 0.1, unless a doubt says otherwise, by our optimiser, in which a learned potential only chooses the next point. Each energy is then a single point with a search for lower electronic states, magnetic ones included. The values in optB88-vdW and rev-vdW-DF2 are such single points on r²SCAN+rVV10's structures, and not those methods' own minima or saddles.", "search": "The structures were proposed by the potential PET-MAD (PET-MAD-S 1.6, learned from r²SCAN without spin), with D3(BJ) added. For binding, the whole precursor was dropped on the layer from up to 32 starts, and the lowest were briefly annealed with the layer. A reaction's own start counts as bound too, unless the potential's way in to it has a hump that would hinder it. A lower start behind such a hump is noted, or listed as a reaction if it binds by over 1.8 eV. Each search's energies count from the lowest, in DFT, of a few forms of the layer alone, among them any lower one that it had itself made. These reactions were searched, unless a note says otherwise: the sort that is fastest on the clean face and up to two others, at the roomiest places that the layer leaves, and the likeliest of a few sorts of attack on the inhibitor. For each, the precursor was lowered into the layer from up to 32 starts, held with its bonds half made, and annealed. The lowest structures were climbed to saddles, or scanned along those bonds. Where the top was low, the precursor was also drawn back out by stages, to look for a higher point on its way in. DFT then converged the best path's top and its products, but didn't follow the path between them. A saddle has a negative curvature in DFT along the reacting bonds, and may have soft unstable motions besides. Where none was reached, the top is a structure that springs held, without the springs' energy, which can lie above or below the true saddle. Where the way in has a top too, the values are for the one whose free energy at 500 K is estimated to be higher, and each rate takes whichever is higher by its own method and temperature. A second learned potential also annealed some of the best structures, and its structure is used where DFT found that clearly lower. A lower pose or path, or another reaction altogether, may exist.", "states": "All of these are r²SCAN+rVV10's, unless a key names another method. An atom's number is its place in the cell, and a bonded neighbour is any atom within about 1.3 times the sum of the covalent radii, which at a saddle can be a mere contact. Energies count from the surface before the step, with any arriving gas far away. Atoms' moments are Hirshfeld's. The dipole is the whole cell's, and is positive where its positive end is on top. The room above a site is the mean distance to the inhibitors' nearest heavy atom from points 1.5, 3 and 4.5 Å above it, each counted up to 6 Å. Positions are those of the precursor and the atoms that hold it, with the vacuum along +z.", "rates": "Rates are by transition-state theory, from each named method's energies on r²SCAN+rVV10's structures, with a value for each temperature. The spread is the range of the methods' logarithms. rev-vdW-DF2 and optB88-vdW are close kin, so their agreement shows little. Gases are ideal, with their translation, rigid rotation, symmetry number and spin. Vibrations from the clean face are r²SCAN+rVV10's harmonic ones for the same sort of state without the inhibitor, so they leave out any entropy that crowding takes. Estimated vibrations come from a rule of ours, which turns a gas's rigid motions into soft vibrations and is fitted to calculated ones, so their prefactors are only typical ones. On 919 calculated states, most of them outside that fit, it misses the free energy's thermal part by 12% on average (about 13-fold in a rate at 280 °C), and by far more with bulky ligands, so it's shifted to match a like calculated state where there is one. Every site is taken to cover 0.2 nm², to match the calculated one, to ignore its neighbours and to trap each molecule that strikes it while it's empty. Desorption follows from that by detailed balance. “At once” marks a constant over kT/h, about 10¹³ s⁻¹, where this theory fails and no spread is given. A reaction's rate is how fast an unreacted site is converted for good, if that were its only reaction. A product can fall back until its by-product leaves, or until a further step uses it up, which is assumed to take a second. Only the time that a site spends unreacted is counted, so a rate can exceed that step's. The rate includes the wait for a molecule, so it can't exceed the collisions, and methods that all reach that limit may still differ on the barrier. Tunnelling, other conformers and a weakly bound molecule's free gliding are left out, so the spread isn't the whole error. These are single steps on an ideal face, and not rates of growth."}, "known_errors": ["This method's transition states missed our check against measurements: r²SCAN+rVV10 put 18 of 19, mostly of small molecules on silicon and metals, lower against the gas than experiments do, and was off by 0.38 eV on average (76% of their mean size, or 3.7 decades in a rate at 250 °C), and rev-vdW-DF2 by 0.30 eV (59%). A second check judged r²SCAN+rVV10's mean errors by pass marks that we fixed beforehand. Its measurements are mostly of small molecules, and its desorptions mostly of weakly bound ones, near 200 K. The 55 free-energy barriers to desorption from metals were 22% off, mostly too high, which passes, but is no better than guessing one value for all (rev-vdW-DF2 was 30% off, mostly too low, and misses). Without Au and Ag r²SCAN+rVV10's error is 32%, which would miss. The 31 on bare oxides and graphite were 18% off, which passes (rev-vdW-DF2 was 29% off, and misses). The 20 prefactors of desorption were 1.5 decades off, mostly too high, which only just passes, but is no better than guessing one value for all. The 16 free-energy barriers to a first reaction on metals were 26% off, mostly too low, which misses (rev-vdW-DF2 was 26% off, mostly too low, and misses). The 14 free-energy barriers to a layer's decomposition on metals were 51% off, mostly too high, which misses, and is no better than guessing one value for all (rev-vdW-DF2 was 50% off, and misses). The worst was four times too high, in a perfect layer that left its fragments no free site, and 3 more layers gave no value. The 10 chances that a precursor reacts at a collision were 4.2 decades off, too high in 8, which misses, and is no better than guessing one value for all (rev-vdW-DF2 was 4.0 decades off, too high in 8, and misses). About half of those references are our estimates from the dose that saturates a face, whereas the calculation is for its best site. The 12 chances that H₂ or CH₄ reacts at a collision with a metal were 1.6 decades off, too high in 12, which passes (rev-vdW-DF2 was 1.0 decades off, too high in 10, and passes). The 43 full layers' densities were 27% off, which misses. On metals the outcome was right for 42 of 43 molecules that react on heating, and 18 of 27 that leave whole, which misses. Another 5 of its slowest cases hadn't ended. No rate was checked for a precursor of Mo, Ru or Hf, on a native oxide, or for any precursor on a layer.", "The layer is one packing in a small periodic cell, on an ideal slab, and a missing molecule repeats in every cell. A real layer has a range of gaps, and boundaries and dirt, and can spread aside to make room. A co-reactant can also change it, as by hydrolysing a silane's remaining ligands. So these numbers don't say whether a real film grows. No barrier in a layer has been checked against a measurement.", "Forty cases on layers were searched again, from another seed and with twice the effort. In r²SCAN+rVV10, 76 bound states moved by 0.06 eV on average (5% of the binding), and three were lower by 0.2 to 0.9 eV. 126 reactions' tops moved by 0.15 eV (13% of their mean distance from the gas's level): 12 were lower by 0.2 to 1.3 eV, and 14 higher by 0.2 to 1.0. So the fastest rate at 250 °C moved over a hundredfold on 17 of 75 faces. Both searches share their potentials and their rules for sites, and can miss the same path.", "Outside the rates, energies are electronic ones, extrapolated to no smearing, with no zero-point, thermal or entropy terms and no spin–orbit coupling. They hold for this slab and coverage, and the slab's size wasn't varied for this case.", "These are calculated steps on ideal slabs, and no forecast of whether or where a film grows, even where the methods agree. A rule that we built on such steps called 22 of 50 published cases of selective deposition rightly (44%), where always saying “no selectivity” gets 25."], "on_the_full_layer": {"the_layer_alone": {"room_above_the_roomiest_site_Å": 2.3, "work_function_eV": 3.39, "dipole_e_Å": 1.23}, "binding": {"doubts": ["Some of these results are doubtful; see the notes after them."], "value": {"quantity": "adsorption energy of the whole precursor, which is negative where it binds", "eV": {"r²SCAN+rVV10": -2.62, "optB88-vdW": -2.08, "rev-vdW-DF2": -1.9}, "agreement": "The slab's 3 methods with dispersion agree on the sign, and span 0.72 eV, or 27% of r²SCAN+rVV10's value."}, "held_by": "bonding of its Cl to the face's Mo", "shortest_distances_Å": {"its Cl to the face's Mo": 2.48}, "height_of_its_Mo_above_the_undisturbed_layer's_highest_heavy_atom_Å": 1.1, "bader_charge_of_the_bound_molecule_e": -1.33, "notes_on_the_results": {"doubts": ["The search took the layer to a lower form. Relaxed alone in r²SCAN+rVV10, it lies 0.16 eV lower for the bound precursor, and that energy counts from it. No barrier to the layer's change was calculated."]}}, "reactions": [{"sort": "scission of its Mo–Cl bond", "equation": "MoCl₅ → MoCl₄* + Cl*, where the product has changes beyond this equation (1 more Cl parted from the Mo)", "outcome": "No barrier to the change of bonds was calculated, since in the learned potential this path's top lay over 0.4 eV under the gas, and the precursor didn't stay whole at its start.", "doubts": ["Some of these results are doubtful; see the notes after them."], "values": [{"quantity": "reaction energy with all the products on the surface, from the layer and the gas apart", "eV": {"r²SCAN+rVV10": -2.3, "optB88-vdW": -1.86, "rev-vdW-DF2": -1.79}, "agreement": "The slab's 3 methods with dispersion agree on the sign, and span 0.51 eV, or 22% of r²SCAN+rVV10's value."}], "states": [{"state": "the products on the surface", "energy_eV": -2.3, "lengths_Å": {"Mo145–Cl147": 3.08, "Mo145–Mo70": 3.03, "Cl147–Mo74": 2.37}, "height_of_its_Mo_above_the_undisturbed_layer's_highest_heavy_atom_Å": -0.3, "bonded_neighbours_Å": {"Mo70": "N94 2.17, 11 Mo at 2.59 to 3.22, Cl146 2.59", "Mo74": "N94 2.30, Cl147 2.37, 11 Mo at 2.59 to 3.29", "Mo145": "N94 1.96, Cl148 2.35, Cl149 2.37, Cl150 2.44, Mo70 3.03, Mo74 3.29", "Cl147": "Mo74 2.37, Mo79 2.47, Mo85 2.48"}, "bader_charges_e": {"Mo70": 0.34, "Mo74": 0.34, "Mo145": 1.53, "Cl147": -0.61}, "moments_muB": {"cell": 2.24, "Mo70": 0.0, "Mo74": 0.0, "Mo145": 1.92, "Cl147": 0.02}, "work_function_eV": 4.37, "dipole_e_Å": 0.39}], "notes_on_the_results": {"doubts": ["The search took the layer to a lower form. Relaxed alone in r²SCAN+rVV10, it lies 0.16 eV lower for the products on the surface, and that energy counts from it. No barrier to the layer's change was calculated.", "Bonds that the equation doesn't show have changed in the products on the surface (Mo145–Cl146 parted), and its energy includes that."]}}, {"sort": "the reaction of a pose as DFT relaxed it", "equation": "MoCl₅ → its products* (Mo–Cl parted)", "outcome": "A pose that the learned potential had reached from the gas, with springs keeping the precursor whole, reacted as DFT relaxed it. No barrier before that pose was searched for.", "doubts": ["Some of these results are doubtful; see the notes after them."], "values": [{"quantity": "reaction energy with all the products on the surface, from the layer and the gas apart", "eV": {"r²SCAN+rVV10": -2.61, "optB88-vdW": -2.27, "rev-vdW-DF2": -2.08}, "agreement": "The slab's 3 methods with dispersion agree on the sign, and span 0.53 eV, or 20% of r²SCAN+rVV10's value."}], "notes": ["optB88-vdW's values are less sure, since the program warned of the products on the surface (density in vacuum).", "rev-vdW-DF2's values are less sure, since the program warned of the products on the surface (density in vacuum)."], "states": [{"state": "the products on the surface", "energy_eV": -2.61, "height_of_its_Mo_above_the_undisturbed_layer's_highest_heavy_atom_Å": 2.8, "bonded_neighbours_Å": {"Mo145": "Cl148 2.25, Cl146 2.26, Cl150 2.29, Cl149 2.30"}, "bader_charges_e": {"Mo145": 1.76}, "moments_muB": {"cell": 2.39, "Mo145": 1.88}, "work_function_eV": 4.54, "dipole_e_Å": 0.25}], "positions_Å": {"the products on the surface": "Mo70 3.47 6.00 12.72; Mo75 5.61 3.80 12.76; Mo80 2.96 3.22 12.73; Mo145 3.17 5.33 18.62; Cl146 3.61 3.11 18.60; Cl147 3.90 4.46 14.69; Cl148 2.93 6.03 20.74; Cl149 5.08 6.35 17.87; Cl150 1.08 5.57 17.69"}, "notes_on_the_results": {"doubts": ["Its product has a MoCl₄ with no bond to the face or the layer. Whether that would stay wasn't calculated.", "The program warned of the electronic state or energy of the products on the surface (density in vacuum)."]}}], "not_searched": ["No further reaction was searched, since in the learned potential the precursor reacts freely with the face itself."], "rates": {"celsius": [250, 400, 550], "gas_pressure_Pa": 10, "log10_collisions_with_a_site_per_second": [4.1, 4.1, 4.0], "the_whole_molecule": {"vibrations": "estimated", "entropy_of_adsorption_J_per_mol_K_at_400_C_and_1_bar": -195, "desorption": {"log10_prefactor_per_second_at_400_C": 18.1, "arrhenius_activation_energy_eV_at_400_C": {"r²SCAN+rVV10": 2.48, "rev-vdW-DF2": 1.76, "optB88-vdW": 1.94}, "log10_rate_constant_per_second": {"r²SCAN+rVV10": [-5.9, -0.5, 2.9], "rev-vdW-DF2": [1.0, 4.9, 7.2], "optB88-vdW": [-0.7, 3.5, 6.2], "spread": [6.9, 5.4, 4.3]}}, "log10_share_of_sites_taken_if_it_did_not_react": {"r²SCAN+rVV10": [0.0, 0.0, 0.0], "rev-vdW-DF2": [0.0, -0.8, -3.2], "optB88-vdW": [0.0, -0.1, -2.1], "spread": [0.0, 0.8, 3.2]}}, "reactions": [{"equation": "MoCl₅ → MoCl₄* + Cl*, where the product has changes beyond this equation (1 more Cl parted from the Mo)", "note": "No barrier was found on the path to its product. By r²SCAN+rVV10 at 250 °C its product mostly falls back, so its rate rests on the assumed further step, and would be higher if that is quicker.", "vibrations": "from the clean face and estimated", "log10_rate_per_site_per_second_if_it_were_the_only_reaction": {"r²SCAN+rVV10": [-3.1, -2.4, -2.0], "rev-vdW-DF2": [-1.1, -1.6, -3.9], "optB88-vdW": [-2.1, -1.8, -3.5], "spread": [2.0, 0.8, 1.9]}}, {"equation": "MoCl₅ → its products* (Mo–Cl parted)", "note": "No barrier was found on the path to its product. By r²SCAN+rVV10 at 250 °C its product mostly falls back, so its rate rests on the assumed further step, and would be higher if that is quicker.", "vibrations": "estimated", "log10_rate_of_first_reaching_its_product_per_site_per_second": {"r²SCAN+rVV10": [4.1, 4.1, 4.0], "rev-vdW-DF2": [4.1, 4.1, 4.0], "optB88-vdW": [4.1, 4.1, 4.0], "spread": [0.0, 0.0, 0.0]}, "log10_rate_per_site_per_second_if_it_were_the_only_reaction": {"r²SCAN+rVV10": [-0.1, -0.1, -0.1], "rev-vdW-DF2": [1.7, 0.5, -2.1], "optB88-vdW": [1.8, 1.3, -1.0], "spread": [1.9, 1.4, 2.0]}}]}}, "on_the_layer_with_one_molecule_missing": {"the_layer_alone": {"room_above_the_roomiest_site_Å": 4.0, "work_function_eV": 3.6, "dipole_e_Å": 1.06}, "binding": {"value": {"quantity": "adsorption energy of the whole precursor, which is negative where it binds", "eV": {"r²SCAN+rVV10": -6.13, "optB88-vdW": -5.46, "rev-vdW-DF2": -5.54}, "agreement": "The slab's 3 methods with dispersion agree on the sign, and span 0.67 eV, or 11% of r²SCAN+rVV10's value."}, "held_by": "bonding of its Mo to the face's Mo and bonding of its Cl to the face's Mo", "shortest_distances_Å": {"its Mo to the face's Mo": 2.62}, "height_of_its_Mo_above_the_undisturbed_layer's_highest_heavy_atom_Å": -0.9, "bader_charge_of_the_bound_molecule_e": -1.91}, "reactions": [{"sort": "scission of its Mo–Cl bond", "equation": "MoCl₅ → MoCl₄* + Cl*", "outcome": "DFT converged a saddle, which in the learned potential leads from the whole precursor to the products. On the way in between the inhibitors, the potential found no hump that lay above both its own top of the reaction and a level 1.1 eV under the gas.", "values": [{"quantity": "energy of the saddle, from the layer and the gas apart", "eV": {"r²SCAN+rVV10": -5.97, "optB88-vdW": -5.29, "rev-vdW-DF2": -5.36}, "agreement": "The slab's 3 methods with dispersion agree on the sign, and span 0.68 eV, or 11% of r²SCAN+rVV10's value."}, {"quantity": "barrier, from the bound precursor to the saddle", "eV": {"r²SCAN+rVV10": 0.16, "optB88-vdW": 0.17, "rev-vdW-DF2": 0.18}, "agreement": "The slab's 3 methods with dispersion span 0.02 eV, or 12% of r²SCAN+rVV10's value."}, {"quantity": "reaction energy with all the products on the surface, from the layer and the gas apart", "eV": {"r²SCAN+rVV10": -6.19, "optB88-vdW": -5.59, "rev-vdW-DF2": -5.68}, "agreement": "The slab's 3 methods with dispersion agree on the sign, and span 0.60 eV, or 10% of r²SCAN+rVV10's value."}], "states": [{"state": "the reaction's top", "energy_eV": -5.97, "lengths_Å": {"Mo131–Cl133": 2.98, "Mo131–Mo75": 2.74, "Cl133–Mo75": 2.52}, "height_of_its_Mo_above_the_undisturbed_layer's_highest_heavy_atom_Å": -0.9, "bonded_neighbours_Å": {"Mo75": "N122 2.05, Cl133 2.52, 11 Mo at 2.69 to 3.27", "Mo131": "Cl132 2.38, Cl134 2.42, Cl136 2.50, Cl135 2.53, Cl133 2.98, Mo76 2.65, Mo75 2.74, Mo71 2.76", "Cl133": "Mo80 2.52, Mo75 2.52, Mo70 2.87, Mo131 2.98"}, "bader_charges_e": {"Mo75": 0.54, "Mo131": 1.11, "Cl133": -0.6}, "moments_muB": {"cell": 0.97, "Mo75": -0.07, "Mo131": 0.99, "Cl133": 0.0}, "work_function_eV": 4.28, "dipole_e_Å": 0.47}, {"state": "the products on the surface", "energy_eV": -6.19, "lengths_Å": {"Mo131–Cl133": 3.71, "Mo131–Mo75": 2.9, "Cl133–Mo75": 2.55}, "height_of_its_Mo_above_the_undisturbed_layer's_highest_heavy_atom_Å": -0.9, "bonded_neighbours_Å": {"Mo75": "N122 2.05, Cl133 2.55, 11 Mo at 2.63 to 3.35", "Mo131": "Cl132 2.33, Cl134 2.38, Cl136 2.49, Cl135 2.53, Mo76 2.52, Mo71 2.72, Mo75 2.90", "Cl133": "Mo80 2.48, Mo70 2.48, Mo75 2.55"}, "bader_charges_e": {"Mo75": 0.58, "Mo131": 0.99, "Cl133": -0.58}, "moments_muB": {"cell": 0.46, "Mo75": -0.07, "Mo131": 0.6, "Cl133": 0.0}, "work_function_eV": 3.99, "dipole_e_Å": 0.72}], "positions_Å": {"the reaction's top": "Mo70 3.49 5.94 12.66; Mo71 8.01 1.64 12.80; Mo72 7.58 -1.07 12.58; Mo75 5.71 3.73 12.83; Mo76 5.31 1.08 12.60; Mo77 4.97 -1.59 12.53; Mo80 2.97 3.19 12.71; Mo81 2.67 0.47 12.58; Mo84 8.44 4.37 12.68; Mo131 6.25 2.01 14.89; Cl132 5.91 2.27 17.24; Cl133 4.12 4.09 14.76; Cl134 7.73 0.10 14.86; Cl135 4.48 0.20 14.82; Cl136 8.53 3.04 14.95"}}], "not_searched": ["No further reaction was searched, since in the learned potential the precursor reacts freely with the face itself."], "note_on_the_rates": "The bound precursor hardly leaves at these temperatures, so its metal is taken up however slowly it then reacts.", "rates": {"celsius": [250, 400, 550], "gas_pressure_Pa": 10, "log10_collisions_with_a_site_per_second": [4.1, 4.1, 4.0], "the_whole_molecule": {"vibrations": "estimated", "entropy_of_adsorption_J_per_mol_K_at_400_C_and_1_bar": -195, "desorption": {"log10_prefactor_per_second_at_400_C": 18.1, "arrhenius_activation_energy_eV_at_400_C": {"r²SCAN+rVV10": 5.99, "rev-vdW-DF2": 5.4, "optB88-vdW": 5.32}, "log10_rate_constant_per_second": {"r²SCAN+rVV10": [-39.7, -26.8, -18.6], "rev-vdW-DF2": [-34.0, -22.4, -15.1], "optB88-vdW": [-33.3, -21.8, -14.5], "spread": [6.4, 5.0, 4.1]}}, "log10_share_of_sites_taken_if_it_did_not_react": {"r²SCAN+rVV10": [0.0, 0.0, 0.0], "rev-vdW-DF2": [0.0, 0.0, 0.0], "optB88-vdW": [0.0, 0.0, 0.0], "spread": [0.0, 0.0, 0.0]}}, "reactions": [{"equation": "MoCl₅ → MoCl₄* + Cl*", "note": "By r²SCAN+rVV10 at 250 °C its product mostly falls back, so its rate rests on the assumed further step, and would be higher if that is quicker, as when its parts move apart on the metal or one of them desorbs.", "vibrations": "from the clean face and estimated", "over_its_transition_state_from_the_bound_molecule": {"log10_prefactor_per_second_at_400_C": 13.2, "arrhenius_activation_energy_eV_at_400_C": {"r²SCAN+rVV10": 0.22, "rev-vdW-DF2": 0.24, "optB88-vdW": 0.23}, "log10_rate_constant_per_second": {"r²SCAN+rVV10": [11.1, 11.6, 11.9], "rev-vdW-DF2": [10.9, 11.4, 11.8], "optB88-vdW": [11.0, 11.5, 11.8], "spread": [0.2, 0.2, 0.1]}}, "log10_reverse_rate_constant_per_second": {"r²SCAN+rVV10": [10.5, 11.1, 11.5], "rev-vdW-DF2": [9.6, 10.4, 10.9], "optB88-vdW": [9.7, 10.5, 11.0], "spread": [0.9, 0.7, 0.6]}, "log10_rate_of_first_reaching_its_product_per_site_per_second": {"r²SCAN+rVV10": [4.1, 4.1, 4.0], "rev-vdW-DF2": [4.1, 4.1, 4.0], "optB88-vdW": [4.1, 4.1, 4.0], "spread": [0.0, 0.0, 0.0]}, "log10_rate_per_site_per_second": {"r²SCAN+rVV10": [0.6, 0.5, 0.4], "rev-vdW-DF2": [1.4, 1.1, 0.9], "optB88-vdW": [1.3, 1.0, 0.8], "spread": [0.8, 0.6, 0.5]}}]}}, "run_times": ["annealing of the layer with the learned potential PET-MAD and D3(BJ), 2 runs (130 to 144 atoms): 247 to 542 s each on 16 vCPUs (Intel Xeon).", "search for the precursor's poses on the layer with the learned potential PET-MAD and D3(BJ), 2 runs (136 to 150 atoms): 513 to 610 s each on 16 vCPUs (AMD EPYC, Intel Xeon).", "search for the precursor's reaction in the layer with the learned potential PET-MAD and D3(BJ), 2 runs (136 to 150 atoms): 2,209 to 2,415 s each on 16 vCPUs (Intel Xeon).", "r²SCAN+rVV10 relaxation of a molecule in the DFT code, with the learned potential PET-MAD choosing the steps (6 atoms): 102 s on 8 vCPUs (AMD EPYC).", "r²SCAN+rVV10 single point of a molecule in the DFT code, with a search for lower electronic states (6 atoms): 49 s on 8 vCPUs (AMD EPYC).", "r²SCAN+rVV10 relaxation, with the learned potential PET-MAD choosing the steps, 7 runs (136 to 150 atoms): 455 to 3,285 s each on 32 vCPUs (AMD EPYC, Intel Xeon).", "anneals by molecular dynamics, and relaxations with a learned potential, and not DFT, 3 runs (136 to 150 atoms): 163 to 192 s each on one shared H100.", "r²SCAN+rVV10 relaxation, with the learned potential PET-MAD choosing the steps, 6 runs (130 to 144 atoms): 183 to 357 s each on 16 vCPUs (AMD EPYC, Intel Xeon).", "r²SCAN+rVV10 single point, with a search for lower electronic states, 3 runs (130 to 144 atoms): 930 to 2,725 s each on 16 vCPUs (AMD EPYC, Intel Xeon).", "r²SCAN+rVV10 single point, with a search for lower electronic states, 7 runs (136 to 150 atoms): 331 to 916 s each on 32 vCPUs (AMD EPYC, Intel Xeon).", "rev-vdW-DF2 single point, with a search for lower electronic states, 3 runs (130 to 144 atoms): 391 to 828 s each on 16 vCPUs (AMD EPYC, Intel Xeon).", "optB88-vdW single point, with a search for lower electronic states, 3 runs (130 to 144 atoms): 354 to 754 s each on 16 vCPUs (Intel Xeon).", "rev-vdW-DF2 single point of a molecule in the DFT code, with a search for lower electronic states (6 atoms): 35 s on 8 vCPUs (AMD EPYC).", "optB88-vdW single point of a molecule in the DFT code, with a search for lower electronic states (6 atoms): 52 s on 8 vCPUs (AMD EPYC).", "rev-vdW-DF2 single point, with a search for lower electronic states, 7 runs (136 to 150 atoms): 254 to 1,614 s each on 32 vCPUs (AMD EPYC, Intel Xeon).", "optB88-vdW single point, with a search for lower electronic states, 7 runs (136 to 150 atoms): 185 to 1,091 s each on 32 vCPUs (AMD EPYC, Intel Xeon).", "r²SCAN+rVV10 search for a saddle in the DFT code, with the learned potential PET-MAD choosing the steps (136 atoms): 904 s on 32 vCPUs (Intel Xeon)."]}